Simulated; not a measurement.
{"formula": "HfRh", "space_group": "Pm-3m", "property": "relaxed structure and formation energy", "method": {"name": "r²SCAN", "program": "dft", "known_error": "On alloys and other crystals with few anions or none in our tests, it missed measured formation enthalpies by 0.05 eV per atom and volumes by 1.5% on average. Its competing phases and elements may have used one too. Put on one zero, their energies agreed within 0.13 meV per atom in nine of ten, but about one magnetic run in fifty ended in another state."}, "notes": ["A learned potential took the relaxation's first steps, and DFT finished it. No distortion of lower symmetry was looked for, except any that an order of spins or orbitals brings, so the crystal may be unstable against one.", "The values with spin–orbit coupling rest on a further run, with no atom moved. All the others leave it out.", "The hull is built from a list of measured and predicted phases of these elements, in the same method. Most of those were relaxed by a learned potential and then loosely by DFT, which in a few left the potential's cell as it was.", "In our tests the cohesive energies of 22 transition metals missed by 0.4 eV per atom on average, and a compound carries its elements' errors in proportion.", "The states at the Fermi level are averaged over about 0.1 eV.", "The formation energy is relative to hcp Hf and fcc Rh.", "A real form can lie above another if it is made at high pressure or temperature. DFT can also misrank two forms, as r²SCAN puts rutile above anatase, and hcp Co above bcc."], "values": {"formation_energy_eV_per_atom": -0.875, "energy_above_hull_meV_per_atom": 71, "cohesive_energy_eV_per_atom": 6.78, "band_gap_eV": 0.0, "states_at_fermi_level_per_eV_per_atom": 0.86, "unenhanced_sommerfeld_coefficient_mJ_per_K2_per_mol_of_atoms": 2.04, "density_g_per_cm3": 13.56, "volume_Å3_per_atom": 17.22, "magnetic_order": "none", "formation_energy_with_spin_orbit_eV_per_atom": -0.882, "band_gap_with_spin_orbit_eV": 0.0, "states_at_fermi_level_with_spin_orbit_per_eV_per_atom": 0.88, "dimensions_of_bonding": 3, "is_polar": false, "nearest_neighbours_Å": {"Hf–Rh": 2.82}, "neighbours": {"Hf": "8 Rh at 2.82 Å and 6 Hf at 3.25 Å", "Rh": "8 Hf at 2.82 Å and 6 Rh at 3.25 Å"}, "lowest_mixture_of_other_formulas": [{"formula": "Hf3Rh4", "space_group": "R-3", "share_of_atoms": 0.636, "formation_energy_eV_per_atom": -0.936, "structure_is_from": "Alexandria"}, {"formula": "Hf5Rh3", "space_group": "P4/mmm", "share_of_atoms": 0.364, "formation_energy_eV_per_atom": -0.712, "structure_is_from": "Alexandria"}], "energy_above_that_mixture_meV_per_atom": -20}, "measured": ["Measured at an unlisted temperature: a = 3.227 Å (Zeitschrift für Metallkunde 55, 704, 1964; COD 1522742). The relaxed volume is 2.5% larger.", "The measured enthalpy of formation is −0.996 ± 0.023 eV per atom, taken here to be of the form with space group Pm-3m (quoted by Wang et al., RSC Advances, 2017).", "A measured enthalpy of formation is usually for about 298 K, and from the elements in their standard states. It includes zero-point motion and the heat that the compound and its elements take up from 0 K, which a calculated formation energy leaves out.", "Measured on HfRh (phase not stated): Sommerfeld coefficient 1.25 mJ/(K²·mol of atoms) (annealed 2 h at 1300 C, low-temperature specific heat).", "Measured on HfRh (phase not stated): band gap 0 eV (a metal, no gap).", "Measured: formation enthalpy -192 kJ/mol, or -0.996 eV per atom (give or take 0.023).", "Measured: formation enthalpy -191.6 kJ/mol (experimental value quoted from Topor and Kleppa).", "Measured: volume 16.80 Å³/atom (diffraction)."], "structure": {"cell": {"a": 3.254}, "sites": [["Hf", "1a", 0, 0, 0], ["Rh", "1b", 0.5, 0.5, 0.5]], "relaxed_in": "r²SCAN", "before_relaxation": {"source": "a measured one from the Crystallography Open Database", "space_group": "Pm-3m", "cell": {"a": 3.227}, "sites": [["Hf", "1a", 0, 0, 0], ["Rh", "1b", 0.5, 0.5, 0.5]]}}, "notes_on_the_results": {"notes": ["The crystal lies 71 meV per atom above another structure of this formula, one built by analogy with a form of ZrRh, in space group Cmcm. That structure has a formation energy of −0.946 eV per atom and 17.6 Å³ per atom, and is listed with 8 atoms in its primitive cell. On its own mesh of k-points, that structure's gap is zero in r²SCAN.", "The relaxed crystal is itself among the listed phases, one from the Materials Project, and the Materials Project or the COD lists a sample in its space group.", "No lower state came from starting with parallel or opposed spins."]}, "run_times": {"relaxation_and_ground_state": ["r²SCAN single point, 9 runs: from 3 s (2 atoms, 1,458 k-points, light settings) to 20 s (4 atoms, 1,024 k-points, spin-polarised, light settings) on 4 vCPUs, summing to 70 s.", "r²SCAN relaxation, 2 runs (2 atoms): 6 s (2,916 k-points, 5 steps) and 16 s (6,912 k-points, 4 steps) on 4 vCPUs.", "r²SCAN single point with band energies (2 atoms, 1,372 k-points, bands at 204 k-points): 4 s on 4 vCPUs (Intel Xeon 6975P-C).", "r²SCAN single point with density of states (2 atoms, 4,000 k-points): 7 s on 4 vCPUs (Intel Xeon Platinum 8259CL).", "r²SCAN+SOC single point with density of states (2 atoms, 4,000 k-points): 14 s on 4 vCPUs (Intel Xeon 6975P-C).", "Together these used 7.8 vCPU-minutes."]}}